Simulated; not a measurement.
{"formula": "In2SnSe5", "space_group": "P1", "property": "dielectric response", "method": {"name": "r²SCAN perturbation theory for the field, and r²SCAN+rVV10 finite displacements for the vibrations, at 0 K", "program": "dft", "known_error": "In our tests against measurements, in r²SCAN, electronic permittivities of main-group and closed-shell compounds were typically 4% too high (65 crystals), and static ones under 20 were 4% off (85, mostly measured at room temperature)."}, "notes": ["In our tests on crystals that have gaps under 1.5 eV and no Pb or Bi, the electronic permittivity was up to 40% off.", "The indices and the reflectance, at normal incidence, hold well below the gap and above the vibrations, and the polarisability is by Clausius and Mossotti's relation. A single permittivity is a mean over directions, and the single index and the reflectance follow from the mean electronic permittivity. The principal indices are listed lowest first, and the birefringence is their spread.", "Tensors have x along a and y in the plane of a and b, and a Born tensor is that of the atom at its site's listed position, with a row for each direction of the field. An element's sites are numbered in the structure's order.", "The listed frequencies are harmonic, at Γ and transverse, with each degenerate set given once. Stability away from Γ wasn't calculated.", "The static permittivity is for a cell that keeps its shape, so it leaves out any part from a piezoelectric strain.", "The values leave out spin–orbit coupling.", "The remaining notes are on the crystal's structure and ground state.", "The gap in r²SCAN+rVV10 is typically 20 to 30% too narrow, by our tests."], "caution": "Some of these results are doubtful; see the notes after them.", "values": {"static_permittivity": 10.9, "electronic_permittivity": 6.63, "ionic_permittivity": 4.3, "refractive_index": 2.58, "principal_refractive_indices": [2.334, 2.62, 2.753], "birefringence": 0.419, "reflectance_below_the_gap": 0.194, "electronic_polarisability_Å3_per_formula_unit": 39.8, "static_permittivity_tensor": [[11.9, 1.7, 0.15], [1.7, 11.4, -0.69], [0.15, -0.69, 9.47]], "electronic_permittivity_tensor": [[7.5, 0.08, 0.26], [0.08, 5.72, -0.55], [0.26, -0.55, 6.67]], "born_charges_e": [{"site": "In1", "mean": 2.94, "tensor": [[2.68, -0.2, -0.49], [0.3, 3.26, -0.88], [0.52, 0.19, 2.89]]}, {"site": "In2", "mean": 2.61, "tensor": [[3.6, 0.39, -0.01], [-0.55, 1.88, -0.69], [0.17, -0.43, 2.35]]}, {"site": "Sn", "mean": 2.88, "tensor": [[3.25, -0.08, 1.13], [0.15, 2.19, -0.04], [-0.19, -0.99, 3.22]]}, {"site": "Se1", "mean": -1.9, "tensor": [[-1.82, -0.01, -0.55], [0.03, -2.26, -0.47], [-0.57, -0.47, -1.63]]}, {"site": "Se2", "mean": -1.62, "tensor": [[-1.28, 0.27, -0.77], [0.13, -1.06, 0.47], [-0.51, 0.55, -2.5]]}, {"site": "Se3", "mean": -1.85, "tensor": [[-2.18, -0.25, -0.07], [-0.3, -1.88, 0.8], [0.03, 0.68, -1.48]]}, {"site": "Se4", "mean": -1.69, "tensor": [[-2.28, 0.51, -0.07], [0.58, -1.34, 0.53], [-0.21, 0.22, -1.45]]}, {"site": "Se5", "mean": -1.38, "tensor": [[-1.96, -0.62, 0.82], [-0.34, -0.79, 0.3], [0.76, 0.24, -1.4]]}], "infrared_active_frequencies_cm-1": [32, 44, 50, 59, 67, 71, 85, 93, 99, 137, 148, 158, 174, 192, 196, 201, 211, 229, 232, 249, 258], "permittivity_that_each_adds": [0.53, 0.11, 1.05, 0.1, 0.08, 0.19, 0.04, 0.03, 0.07, 0.16, 0.06, 0.42, 0.25, 0.06, 0.24, 0.25, 0.11, 0.15, 0.2, 0.1, 0.09], "other_optical_frequencies_cm-1": [], "highest_polar_longitudinal_frequency_cm-1": 266}, "structure": {"cell": {"a": 6.569, "b": 6.496, "c": 6.997, "alpha": 70.4, "beta": 70.43, "gamma": 69.76}, "sites": [["In", "1a", 0, 0, 0], ["In", "1a", 0.4419, 0.3858, 0.8248], ["Sn", "1a", 1.0078, 0.5874, 0.5747], ["Se", "1a", 0.0105, 0.6144, 0.9385], ["Se", "1a", 0.2162, 0.8541, 0.2907], ["Se", "1a", 0.2765, 0.1749, 0.6564], ["Se", "1a", 0.6005, 0.213, 0.1382], ["Se", "1a", 0.6604, 0.6114, 0.4888]], "relaxed_in": "r²SCAN+rVV10", "starting_structure": "a calculated one from the Alexandria database"}, "ground_state": {"method": "r²SCAN+rVV10", "program": "dft", "energy_above_hull_meV_per_atom": 112, "magnetic_order": "none"}, "notes_on_the_results": {"notes": ["The least direct gap is only 1.25 eV in r²SCAN+rVV10, whose gaps are usually too narrow, so the electronic permittivity and the figures that grow with it may be too large. In our tests r²SCAN's ε∞ was 7% above measurement in GaAs, but 29% in Cu₂O, whose band edge has d states.", "Of the 4.30 that the ions add to the mean permittivity, 1.05 comes from the vibration at 50 cm⁻¹ (kinetic energy 87% Se), 0.53 from that at 32 cm⁻¹ (72% Se and 21% In) and 0.42 from that at 158 cm⁻¹ (77% Se and 14% In). The polar vibrations' mean frequency, weighted by what each adds and taken over inverse squares, is 61 cm⁻¹.", "The lowest optical vibration's kinetic energy is 72% Se and 21% In, and the highest one's 52% Se and 45% Sn."]}, "run_times": {"this_property": ["r²SCAN+rVV10 finite-difference Γ-point phonons with their ground state (8 atoms, 100 k-points): 2.6 min on 16 vCPUs (AMD EPYC).", "r²SCAN DFPT permittivity and Born charges with their ground state (8 atoms, 100 k-points, further k-points of its own for the field's response): 3.1 min on 16 vCPUs (Intel Xeon).", "Together these used 93 vCPU-minutes."]}}